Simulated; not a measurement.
{"formula": "Pd3Cu4Ag", "space_group": "I4/mmm", "property": "optical response and colour of a metal", "method": {"name": "r²SCAN", "program": "dft", "known_error": "In our tests on 21 metals, its reflectance near 633 nm missed the measured one by 4 percentage points in the median, but by 19 to 28 in copper, TiN and AuAl₂, and in an earlier test by 38 in VN."}, "notes": ["The spectrum is that of independent particles, without local fields or spin–orbit coupling. The free electrons' damping isn't calculated, but taken as 0.1 eV. The transitions between bands are smeared by 0.1 eV, and their lifetimes, which would smooth peaks and dips, are left out.", "A reflectance is a flat surface's at normal incidence, and the colour is that of its mirror reflection in daylight. They and ε are means over polarisations. The film is free-standing and has that mean ε, and the sunlight is AM1.5G. The sphere is far smaller than the wavelength, and a value for a range is a mean over photon energy.", "r²SCAN puts the filled d bands of Cu too high, so any transitions from them begin too low, in a true metal by some tenths of an eV.", "The lowest plasmon is taken as the first energy at which ε₁ rises through zero with an ε₂ under 2, or under 5 if that zero is sharp."], "values": {"unscreened_plasma_energy_of_free_electrons_eV": 5.62, "polarisation_of_plasmon_and_onset": "none, as they are those of the mean ε", "lowest_plasmon_eV": null, "interband_onset_eV": null, "reflectance_percent": {"450 nm": 55, "550 nm": 61, "633 nm": 65, "650 nm": 65}, "permittivity_at_633_nm": {"ε1": -9.8, "ε2": 17}, "interband_ε2": {"0.5 eV": 20, "0.75 eV": 29, "1 eV": 40, "1.25 eV": 34, "1.5 eV": 26, "2 eV": 16, "3 eV": 9.2, "5 eV": 5.9}, "plasmonic_quality_−ε1/ε2_at_633_nm": 0.57, "colour_CIELAB": {"L*": 83, "a*": 0, "b*": 6, "C*": 6}, "sunlight_absorbed_by_an_opaque_piece_percent": 34, "daylight_through_a_10_nm_film_percent": 28, "width_of_hyperbolic_range_eV": 0.0, "absorption_of_a_small_sphere_in_water_um2_per_um3": {"400 to 700 nm": 21, "700 to 1350 nm": 4.3}, "mean_interband_ε2_from_800_to_2500_nm": 31}, "structure": {"cell": {"a": 4.235, "c": 12.01}, "sites": [["Pd", "2a", 0, 0, 0], ["Pd", "4e", 0, 0, 0.2491], ["Cu", "8g", 0, 0.5, 0.1277], ["Ag", "2b", 0, 0, 0.5]], "relaxed_in": "r²SCAN", "starting_structure": "a calculated one from the Alexandria database"}, "ground_state": {"method": "r²SCAN", "program": "dft", "energy_above_hull_meV_per_atom": 13, "magnetic_order": "none"}, "notes_on_the_results": {"notes": ["The free electrons' plasma energy is 5.62 eV (5.6 across c and 5.7 along c). The mean ε₁ first rises through zero at 6.98 eV, but with an ε₂ of 2.4 that is too damped to count as a plasmon. With such a loss a zero counts only if its width is under a fifth of its energy, and this one's width is 3.63 eV. The mean ε has no plasmon up to 24 eV.", "Up to 8 eV, the mean ε₂ of the transitions between bands has a local peak of 40 at 1.0 eV. It is already over 1 at 0.3 eV, the lowest energy that is looked at, so no onset is given.", "The absorption of a small sphere of it in water has no strong, clear peak between 0.5 and 5 eV, but rises to 78 μm² per μm³ by 5 eV. The sphere's plasmon needs ε₁ near −3.5 and a small ε₂."]}, "run_times": {"this_property": ["r²SCAN single point with independent-particle optics (8 atoms, 576 k-points, 125 bands, k·p interpolation between the k-points): 97 s on 4 vCPUs (AMD EPYC)."]}}